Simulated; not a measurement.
{"formula": "PN2H", "space_group": "P2_12_12_1", "property": "surface energy and band edges", "of": {"face": "(0 0 1)", "termination": "H, with N at 0.29 Å and P at 1.34 Å beneath it as cut"}, "method": {"name": "r²SCAN on a slab, with HSE06 for the band edges that are marked so", "program": "dft", "known_error": "In our tests on ten faces, ionisation energies were on average 0.4 eV off in HSE06 and 0.8 in r²SCAN, and up to 1.1 and 1.7 too low (MgO), and seven faces' affinities 0.3 and 0.4 eV off on average, and up to 0.9 and 1.2; the surface energy is untested."}, "notes": ["The band edges are the crystal's own, and leave out the face's states in the gap.", "The cut isn't flat, but goes round some atoms.", "The slab is bare and stoichiometric. A learned potential (PET-OMat) chose its cut and starting positions, from which r²SCAN relaxed it, with its middle held. A reconstruction may have been missed.", "The remaining notes are on the crystal's structure and ground state.", "The gap in r²SCAN is typically 20 to 30% too narrow, by our tests."], "caution": "Some of these results are doubtful; see the notes after them.", "structure": {"cell": {"a": 4.682, "b": 4.697, "c": 7.045}, "sites": [["P", "4a", 0.0191, 0.2395, 0.3849], ["N", "4a", 0.1473, 0.4827, 0.2359], ["N", "4a", 0.2134, 0.8986, 0.9894], ["H", "4a", 0.1467, 0.5492, 0.6944]], "relaxed_in": "r²SCAN", "starting_structure": "a calculated one from the Materials Project", "slab": {"atoms": 48, "thickness_A": 21.1, "surface_cell": {"a": 4.68, "b": 4.7, "gamma": 90.0}}}, "values": {"surface_energy_J_per_m2": 1.56, "ionisation_energy_eV": 7.21, "electron_affinity_eV": 1.81, "ionisation_energy_hse06_eV": 7.86, "electron_affinity_hse06_eV": 1.6, "gap_at_face_eV": 4.57, "empty_surface_states_below_conduction_bottom_eV": 0.83, "tensile_surface_stress_averaged_over_directions_N_per_m": -0.1, "outer_atoms_move_out_from_slab_middle_A": {"H": 0.6}}, "ground_state": {"method": "r²SCAN", "program": "dft", "energy_above_hull_meV_per_atom": 0, "magnetic_order": "none"}, "notes_on_the_results": {"notes": ["Relaxing moves H atoms by up to 2.5 Å, so the values are of a face that has rearranged, and may no longer end as it was cut.", "The cut breaks 9.1 P–N (1.67 Å) bonds per nm², besides 9.1 H···N (2.24 Å) hydrogen bonds, for the two new faces together.", "Another cut of this face gives 1.54 J/m²."]}, "run_times": {"this_property": ["The learned potential PET-OMat, first guess at the structure, which DFT may not use (16 atoms): 10 s on 4 vCPUs (AMD EPYC).", "The learned potential PET-OMat, screening and relaxations of candidate slabs, 3 runs (at most 128 atoms): from 3.5 min (1 face) to 20 min (12 faces) on 16 vCPUs (AMD EPYC), summing to 29 min.", "r²SCAN relaxation in a fixed cell, 10 runs (cell with vacuum): from 14 s (32 atoms, 16 k-points, 8 steps) to 37 s (80 atoms, 12 k-points, 9 steps) on 16 vCPUs (AMD EPYC), summing to 3.9 min.", "r²SCAN single point, 9 runs (cell with vacuum): from 9 s (32 atoms, 25 k-points) to 19 s (80 atoms, 15 k-points) on 16 vCPUs (AMD EPYC), summing to 2.0 min.", "r²SCAN single point, 9 runs: from 9 s (16 atoms, 90 k-points) to 22 s (48 atoms, 6 k-points, cell with vacuum) on 4 vCPUs (AMD EPYC), summing to 2.2 min.", "r²SCAN single point with band energies, 5 runs (cell with vacuum): from 27 s (48 atoms, 25 k-points, bands at 28 k-points) to 45 s (80 atoms, 15 k-points, bands at 22 k-points) on 16 vCPUs (AMD EPYC), summing to 3.0 min.", "r²SCAN single point with band energies, 2 runs (16 atoms, bands at 1 k-point): 6 s (32 k-points) and 6 s (75 k-points) on 4 vCPUs (AMD EPYC).", "HSE06 single point with band energies (16 atoms, 32 k-points, bands at 1 k-point): 6 s on 16 vCPUs (AMD EPYC).", "HSE06 single point, 5 runs (cell with vacuum): from 17 s (32 atoms, 9 k-points) to 33 s (48 atoms, 6 k-points) on 16 vCPUs (AMD EPYC), summing to 2.2 min.", "Together these used 11 vCPU-hours.", "These runs were for 5 cuts of its faces together."]}}